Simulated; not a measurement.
{"formula": "InHf4S8", "space_group": "R-3m", "property": "orbital make-up of the electronic states", "method": {"name": "r²SCAN+rVV10, with Löwdin's projections of the states", "program": "our DFT code", "known_error": "In our tests on 61 crystals, our DFT code and VASP agreed within 0.05 eV on a centre and 1 point on a share nine times in ten, but another choice of orbitals often changes a share by 10 to 60% of itself, and typically moves a centre by 0.1 eV, or by 0.3 for an early metal's d and 0.7 for a metal's p."}, "notes": ["Our DFT code projects the states on free atoms' orbitals, made orthogonal by Löwdin's method, and our own script averages over energy, so counts and shares are approximate.", "A shell's centre is the mean energy of the middle 80% of its filled states, over all its element's atoms, and its marks are the means around their 10% and 90% points. Its count includes its share of the bonds, so a formally empty shell has one too.", "Energies are from the Fermi level, and states are counted down to −17 eV. A shell may have gaps between its marks, so its centre is a mean and needn't be a level. Weight in a distant band can pull a mark far out, and the centre too.", "Densities of states are of both spins, and are converged to about 5%, except beside narrow peaks and in dips. Those at the Fermi level are averaged over about 0.1 eV, so beside a steep edge they take in its tail.", "The rest of the states lies in shells that aren't named, such as most elements' outer s, or in no orbital, as between the atoms. Most metals' empty p shells aren't projected on, so their neighbours' counts and shares take in part of that weight.", "These states are calculated without spin–orbit coupling, which would split Hf 5d and In 5p."], "structure": {"cell": {"a": 7.199, "c": 22.08}, "sites": [["In", "3a", 0, 0, 0], ["Hf", "3b", 0, 0, 0.5], ["Hf", "9d", 0.5, 0, 0.5], ["S", "6c", 0, 0, 0.2328], ["S", "18h", 0.1665, 0.8335, 0.5672]], "relaxed_in": "r²SCAN+rVV10", "starting_structure": "a calculated one from the Alexandria database"}, "values": {"filled_shells": {"In 5s": {"electrons_per_atom": 1.8, "centre_eV": -3.7, "lower_mark_eV": -7.0, "upper_mark_eV": -1.5}, "In 5p": {"electrons_per_atom": 0.9, "centre_eV": null, "lower_mark_eV": null, "upper_mark_eV": -3.4}, "Hf 5d": {"electrons_per_atom": 2.7, "centre_eV": null, "lower_mark_eV": null, "upper_mark_eV": -1.9}, "S 3p": {"electrons_per_atom": 4.6, "centre_eV": -4.2, "lower_mark_eV": -5.9, "upper_mark_eV": -2.6}}, "states_at_the_fermi_level_per_eV_per_atom": 0.31, "mean_states_per_eV_per_atom_in_ranges_from_the_fermi_level": {"−1.5 to 0 eV": 0.075, "−0.3 to 0 eV": 0.23, "0 to 0.3 eV": 0.35, "0 to 1.5 eV": 0.46}, "shares_at_the_fermi_level_percent": {"Hf 5d": 71, "S 3p": 18, "In 5s": 1, "In 5p": 1, "the rest": 8}, "states_at_the_fermi_level_per_eV_per_atom_of_its_element": {"In 5s": 0.054, "In 5p": 0.052, "Hf 5d": 0.71, "S 3p": 0.093}}, "ground_state": {"method": "r²SCAN+rVV10", "program": "our DFT code", "energy_above_hull_meV_per_atom": 40, "magnetic_order": "none"}, "notes_on_the_results": {"notes": ["Part of In 5p lies far down, among the s bands, which pull its lower mark down to −14.3 eV, and can pull its centre too, which comes out at −7.08 eV, so neither is given as a value.", "Part of Hf 5d lies far down, among the s bands, which pull its lower mark down to −12.8 eV, and can pull its centre too, which comes out at −5.24 eV, so neither is given as a value.", "Within 1.5 eV of the Fermi level the density of states, per eV and atom and averaged over about 0.1 eV, is highest (0.68) at +0.80 eV. Unaveraged, it is under 0.002, as in a gap or a very light band, from about −0.64 to −0.39 eV."]}, "run_times": {"this_property": ["Our DFT code, r²SCAN+rVV10 single point with density of states (13 atoms, 6×6×6 k-mesh, 11×11×11 k-mesh for the density of states): 32 s on 16 vCPUs (AMD EPYC)."]}}